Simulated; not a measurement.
{"formula": "YAl2", "space_group": "Fd-3m", "property": "the elastic constants, and the bulk, shear and Young's moduli, in a hybrid", "method": {"name": "small strains in a hybrid, starting from the crystal as relaxed in r²SCAN0", "program": "dft", "run_in": "r²SCAN0", "as_run": ["The DFT code strained the relaxed crystal in r²SCAN0. Its stresses are corrected for a coarse k-mesh by runs of r²SCAN. r²SCAN has next to no gap there, so that correction is rough. With unscreened exchange a metal's shear constants may be further off."], "in_general": "The crystal is strained slightly along each independent direction, in the hybrid that relaxed it and its own magnetic order. Each cell's atoms are relaxed on a coarse k-mesh, and r²SCAN's change of stress on a fine one corrects for that, except in a magnetic or correlated insulator, or where a strain nearly closes r²SCAN's gap. The moduli are Hill's means at 0 K. The DFT code relaxes the crystal and each strained cell's atoms, and gives the stresses. Our own scripts combine them and fit the constants.", "caveats": ["Those differ slightly, which adds to the error of any difference between the runs, and can by itself fail a check."]}, "caution": "Some of these results are doubtful; see the notes after them.", "structure": {"origin_choice": 2, "cell": {"a": 7.846}, "sites": [["Y", "8a", 0.125, 0.125, 0.125], ["Al", "16d", 0.5, 0.5, 0.5]], "relaxed_in": "r²SCAN0", "starting_structure": "a calculated one from the Materials Project"}, "values": {"bulk_modulus_in_GPa": 89, "shear_modulus_in_GPa": 78, "Young's_modulus_in_GPa": 181}, "notes_on_the_results": {"notes": ["The DFT code strained the relaxed crystal in r²SCAN0. Its stresses are corrected for a coarse k-mesh by runs of r²SCAN. r²SCAN has next to no gap there, so that correction is rough. With unscreened exchange a metal's shear constants may be further off.", "Elastic constants in GPa (atoms relaxed under strains of about 2%): C₁₁ = 202, C₁₂ = 31.9, C₄₄ = 73.8.", "A polycrystal, by Hill's mean: bulk modulus 88.7 GPa, shear modulus 78.1 GPa, Young's modulus 181 GPa, Poisson's ratio 0.16.", "With 216 k-points on the coarse mesh in place of 125, the bulk and shear moduli are 88.6 and 70.3 GPa, and single strains' stiffnesses move by up to 16%.", "Held at the hybrid's lattice and not its own, and with its atoms relaxed, r²SCAN gives a bulk modulus of 86.7 GPa and a shear modulus of 69.1 GPa."], "on_the_method": {"caveats": ["With 216 k-points on the coarse mesh in place of 125, the bulk and shear moduli are 88.6 and 70.3 GPa, and single strains' stiffnesses move by up to 16%."]}}, "run_times": {"this_calculation": ["r²SCAN relaxation in a fixed cell for the elastic constants, 3 runs (6 atoms, 12×12×12 k-mesh): from 7 s (1 step) to 38 s (3 steps) on 16 vCPUs (Intel Xeon), summing to 77 s.", "r²SCAN0 relaxation in a fixed cell for the elastic constants, 2 runs (6 atoms, 5×5×5 k-mesh, 3 steps): 2.0 min each on 16 vCPUs (Intel Xeon).", "r²SCAN single point for the elastic constants, 4 runs (6 atoms): from 6 s (5×5×5 k-mesh) to 7 s (6×6×6 k-mesh) on 4 vCPUs (Intel Xeon), summing to 27 s.", "r²SCAN single point for the elastic constants, 2 runs (6 atoms, 12×12×12 k-mesh): 11 to 12 s each on 16 vCPUs (Intel Xeon).", "r²SCAN0 single point for the elastic constants, 2 runs (6 atoms, 6×6×6 k-mesh): 42 to 85 s each on 16 vCPUs.", "Together these used 2.1 vCPU-hours."]}}